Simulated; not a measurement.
{"formula": "Cu4Au", "space_group": "C2/m", "property": "plasma frequency and Fermi velocity", "method": {"name": "r²SCAN", "program": "The DFT code and BoltzTraP2 26.3.1", "known_error": "In our tests on 28 metals, its plasma frequencies missed the measured ones by 13% in the median and were mostly too high, most of all in the magnets Fe and FeSn, at 1.7 and 2.6 times the measured."}, "notes": ["BoltzTraP2 interpolated the bands from 850 irreducible k-points. The sums over the Fermi surface are at 300 K, without spin–orbit coupling. The plasma frequency is Drude's, unscreened. All electrons are taken to have one mean free path λ, which isn't calculated. Correlations that make electrons heavier are left out.", "The remaining notes are on the crystal's structure and ground state.", "Another structure of this formula, one from Alexandria in space group I4/m, lies 26 meV per atom below the crystal."], "structure": {"cell": {"a": 8.649, "b": 2.696, "c": 6.427, "beta": 121.45}, "sites": [["Cu", "4i", 0.1895, 0, 0.7856], ["Cu", "4i", 0.3954, 0, 0.5862], ["Au", "2a", 0, 0, 0]], "relaxed_in": "r²SCAN", "starting_structure": "a calculated one from the Alexandria database"}, "values": {"plasma_frequency_eV": 7.56, "rms_fermi_velocity_1e5_m_per_s": 10.3, "resistivity_times_mean_free_path_1e-16_ohm_m2": 9.15, "lowest_plasma_frequency_eV": 6.82, "highest_plasma_frequency_eV": 8.07, "resistivity_times_mean_free_path_along_best_axis_1e-16_ohm_m2": 8.21, "resistivity_times_mean_free_path_along_worst_axis_1e-16_ohm_m2": 10.3}, "ground_state": {"method": "r²SCAN", "program": "dft", "energy_above_hull_meV_per_atom": 37, "magnetic_order": "none"}, "notes_on_the_results": {"notes": ["The plasma frequency is 8.07 eV at 13° from a, 7.73 at 13° from the normal to the ab plane and 6.82 along b, with a root mean square of 7.56. On their own k-mesh, these sums have 0.26 states per eV and atom at the Fermi level.", "The resistivity times λ is 8.21 × 10⁻¹⁶ Ω m² at 14° from a, 9.15 at 14° from the normal to the ab plane and 10.3 along b, with a harmonic mean of 9.15."]}, "run_times": {"this_property": ["r²SCAN single point with band energies, 2 runs (5 atoms, 735 k-points): 27 s (bands at 320 k-points) and 37 s (bands at 314 k-points) on 4 vCPUs (Intel Xeon).", "r²SCAN single point with band energies (5 atoms, 735 k-points, bands at 850 k-points): 12 s on 16 vCPUs (Intel Xeon).", "BoltzTraP2, band interpolation and Boltzmann transport, 2 runs (5 atoms, 5 bands): 12 s (314 irreducible k-points) and 17 s (850 irreducible k-points) on 4 vCPUs (AMD EPYC).", "Together these used 9.4 vCPU-minutes."]}}